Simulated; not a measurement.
{"formula": "Sr2CoWO6", "space_group": "P2_1/c", "property": "refractive index and optical absorption", "method": {"name": "r²SCAN+U by independent particles, moved to HSE06's gap, without excitons, local fields, phonons or spin–orbit coupling", "program": "dft", "known_error": "We have no test on magnets, and in our tests on 54 other crystals with direct gaps over 1.2 eV, it missed the refractive index measured below the gap by 3% on average."}, "notes": ["In a magnet one shift for all transitions is crude, and those within an ion's own shell, which colour many such crystals, are missing. If p, d or f levels of W form a band edge, spin–orbit coupling mixes them, which can brighten a weak or forbidden transition, though not one that parity forbids, and can shrink the spread between polarisations.", "The onsets share the error of HSE06's gap. In our tests on 44 magnetic insulators of 3d metals, HSE06 missed the measured gap, mostly an edge of absorption, by 0.7 eV on average, and was usually too wide.", "The remaining notes are on the crystal's structure and ground state.", "In our tests on oxides, the gap in r²SCAN with a U missed measured ones by 0.5 eV on average, and was about as often too wide as too narrow.", "r²SCAN+U can choose the wrong magnetic order, or give one to a crystal that really has none."], "structure": {"cell": {"a": 5.621, "b": 5.612, "c": 9.708, "beta": 125.27}, "sites": [["Sr", "4e", 0.253, 0.0199, 0.7499], ["Co", "2a", 0, 0, 0], ["W", "2d", 0.5, 0, 0.5], ["O", "4e", 0.208, 0.0077, 0.2609], ["O", "4e", 0.2645, 0.7162, 0.0266], ["O", "4e", 0.3146, 0.2363, 0.0284]], "relaxed_in": "r²SCAN+U (U = 2.3 eV on Co and 3 eV on W)", "starting_structure": "a measured one from the Crystallography Open Database"}, "values": {"refractive_index_at_long_wavelengths": 2.14, "electronic_permittivity": 4.6, "refractive_index_at_589_nm": 2.22, "birefringence_at_long_wavelengths": 0.005, "birefringence_at_589_nm": 0.005, "abbe_number": 20, "onset_of_direct_absorption_at_1_per_μm_eV": 3.65, "onset_above_band_gap_eV": 0.3, "onset_of_direct_absorption_at_10_per_μm_eV": 4.1, "direct_absorption_at_589_nm_per_μm": 0, "efficiency_of_an_ideal_solar_cell_0.5_μm_thick_by_direct_absorption_percent": 0.7}, "ground_state": {"method": "r²SCAN+U", "program": "dft", "energy_above_hull_meV_per_atom": 0, "magnetic_order": "antiferromagnetic"}, "notes_on_the_results": {"notes": ["Every transition is moved up by 0.72 eV, which makes the least direct gap 3.36 eV, as in HSE06. That is also its band gap, to within 0.02 eV.", "The transition across r²SCAN+U's least direct gap is forbidden or nearly so: its Kane energy 2|p|²/m is under 0.01 eV. The first transition at that point whose mean Kane energy is 1 eV or more lies 1.60 eV higher.", "Some polarisation reaches 1 per μm at 3.63 eV, and at 3.82 eV all of them do, a spread of 0.19 eV. The first polarisation lies at 4° from c and the last nearly perpendicular to the bc plane, 88° apart.", "Up to 10 eV, the mean ε₂, smoothed, has peaks of 2.9 at 4.3 eV and 7.7 at 6.0 eV."]}, "run_times": {"this_property": ["HSE06 single point with band energies (40 atoms, 18 k-points, bands at 3 k-points, spin-polarised): 2.0 min on 32 vCPUs (AMD EPYC).", "r²SCAN+U single point with independent-particle optics, 2 runs (40 atoms, 80 k-points, spin-polarised): 1.9 min (1 k-point for the optics, 141 empty bands) and 53 min (191 empty bands) on 16 vCPUs (AMD EPYC).", "Together these used 16 vCPU-hours."]}}